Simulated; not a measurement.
{"formula": "MgIn(BO3)2", "space_group": "R-3", "property": "orbital make-up of the electronic states", "method": {"name": "r²SCAN, with Löwdin's projections of the states", "program": "our DFT code", "known_error": "In our tests on 61 crystals, our DFT code and VASP agreed within 0.05 eV on a centre and 1 point on a share nine times in ten, but another choice of orbitals often changes a share by 10 to 60% of itself, and typically moves a centre by 0.1 eV, or by 0.3 for an early metal's d and 0.7 for a metal's p."}, "notes": ["Our DFT code projects the states on free atoms' orbitals, made orthogonal by Löwdin's method, and our own script averages over energy, so counts and shares are approximate.", "A shell's centre is the mean energy of the middle 80% of its filled states, over all its element's atoms, and its marks are the means around their 10% and 90% points. Its count includes its share of the bonds, so a formally empty shell has one too.", "What a shell has below the lowest energy that is counted, as in the 2s bands of N, O and F, is left out, so its count can be short.", "Energies are from the Fermi level, and states are counted down to −12 eV, or −17 for In 5s. A shell may have gaps between its marks, so its centre is a mean and needn't be a level. Weight in a distant band can pull a mark far out, and the centre too.", "Densities of states are of both spins, and are converged to about 5%, except beside narrow peaks and in dips. Those at the Fermi level are averaged over about 0.1 eV, so beside a steep edge they take in its tail.", "The rest of the states lies in shells that aren't named, such as most elements' outer s, or in no orbital, as between the atoms. Most metals' empty p shells aren't projected on, so their neighbours' counts and shares take in part of that weight.", "These states are calculated without spin–orbit coupling, which would split In 5p.", "The remaining notes are on the crystal's structure and ground state.", "r²SCAN can give a metal moments that are too large, or that the real one lacks, and can choose the wrong order."], "caution": "The crystal's structure or ground state is in some doubt; see the notes after the results.", "structure": {"cell": {"a": 4.757, "c": 15.379}, "sites": [["Mg", "3a", 0, 0, 0], ["In", "3b", 0, 0, 0.5], ["B", "6c", 0, 0, 0.2512], ["O", "18f", 0.0096, 0.2923, 0.749]], "relaxed_in": "r²SCAN", "starting_structure": "a calculated one from the Alexandria database"}, "values": {"filled_shells": {"In 5s": {"electrons_per_atom": 0.5, "centre_eV": -5.48, "lower_mark_eV": -6.6, "upper_mark_eV": -2.4}, "In 5p": {"electrons_per_atom": 0.7, "centre_eV": -3.94, "lower_mark_eV": -5.9, "upper_mark_eV": -1.5}, "B 2p": {"electrons_per_atom": 1.0, "centre_eV": -4.31, "lower_mark_eV": -5.6, "upper_mark_eV": -2.4}, "O 2p": {"electrons_per_atom": 4.9, "centre_eV": -2.71, "lower_mark_eV": -5.6, "upper_mark_eV": -0.6}}, "states_at_the_fermi_level_per_eV_per_atom": 0.31, "mean_states_per_eV_per_atom_in_ranges_from_the_fermi_level": {"−1.5 to 0 eV": 0.69, "−0.3 to 0 eV": 0.29, "0 to 0.3 eV": 0.24, "0 to 1.5 eV": 0.067}, "shares_at_the_fermi_level_percent": {"O 2p": 97, "B 2p": 1, "the rest": 2}, "states_at_the_fermi_level_per_eV_per_atom_of_its_element": {"In 5s": 0.007, "In 5p": 0.014, "B 2p": 0.016, "O 2p": 0.49}}, "ground_state": {"method": "r²SCAN", "program": "our DFT code", "energy_above_hull_meV_per_atom": 119, "magnetic_order": "ferromagnetic", "kind_of_order_is_decided_in_this_method": false}, "notes_on_the_results": {"notes": ["Within 1.5 eV of the Fermi level the density of states, per eV and atom and averaged over about 0.1 eV, is highest (0.98) at −0.75 eV. It stays above half of that from −2.43 to −0.38 eV, which reaches beyond those 1.5 eV. Within 1.5 eV of the Fermi level it is lowest (0.000) at the upper end of that range.", "The remaining notes are on the crystal's structure and ground state.", "The magnetic order is undecided, since a rougher run with opposed spins, which are slight within the atomic spheres, ended near or below parallel spins and wasn't followed up.", "The crystal's carriers and moments are those of holes in its anions' p bands. A functional without exact exchange spreads such holes too far, and so can a hybrid on the same symmetric structure. A real crystal would probably trap them, on single anions or in bonds between two, and not be a magnetic metal."]}, "run_times": {"this_property": ["Our DFT code, r²SCAN single point with density of states (10 atoms, 9×9×9 k-mesh, 17×17×17 k-mesh for the density of states, spin-polarised): 49 s on 16 vCPUs (AMD EPYC)."]}}